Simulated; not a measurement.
{"formula": "LiFePO4", "space_group": "Pnma", "property": "relaxed structure and formation energy", "method": {"name": "r²SCAN+U (U = 2.5 eV on Fe)", "program": "dft", "known_error": "On oxides and halides with a U in our tests, it missed measured formation enthalpies by 0.03 eV per atom and volumes by 1% on average. Its competing phases and elements may have used any of our builds. Put on one zero, their energies agreed within 0.13 meV per atom in nine of ten, but about one magnetic run in fifty ended in another state."}, "notes": ["A learned potential took the relaxation's first steps, and DFT finished it. No distortion of lower symmetry was looked for, except any that an order of spins or orbitals brings, so the crystal may be unstable against one.", "The hull is built from a list of measured and predicted phases of these elements, in the same method. Most of those were relaxed by a learned potential and then loosely by DFT, which in a few left the potential's cell as it was.", "The energies of the metals with a U, and of O₂, F₂ and Cl₂, each have a shift that is fitted to measured formation enthalpies.", "A label such as O1 counts that element's sites, in the structure's order.", "The formation energy is relative to bcc Li, Fe's fitted energy, black P (measured enthalpies usually start from red P or else from white P, which lies higher) and O₂'s fitted energy.", "In our tests on oxides, the gap in r²SCAN with a U missed measured ones by 0.5 eV on average, and was about as often too wide as too narrow.", "r²SCAN+U can choose the wrong magnetic order, or give one to a crystal that really has none."], "caution": "Some of these results are doubtful; see the notes after them.", "values": {"formation_energy_eV_per_atom": -2.299, "energy_above_hull_meV_per_atom": 65, "band_gap_eV": 3.37, "gap_is_direct": true, "least_direct_gap_eV": 3.37, "density_g_per_cm3": 3.52, "volume_Å3_per_atom": 10.63, "magnetic_order": "antiferromagnetic", "kind_of_order_is_decided_in_this_method": true, "net_moment_μB_per_formula_unit": 0.0, "dimensions_of_bonding": 3, "is_polar": false, "nearest_neighbours_Å": {"P–O": 1.53, "Li–O": 1.99, "Fe–O": 2.12}, "neighbours": {"Li": "6 O at 1.99 to 2.33 Å [LiO₆ octahedron, uneven bonds, angles 66 to 121°]", "Fe": "6 O (2 at 2.12, 2 at 2.15 and 2 at 2.21 Å) [FeO₆ octahedron, angles 69 to 111°]", "P": "4 O (2 at 1.53, 1 at 1.55 and 1 at 1.58 Å)", "O1": "1 P at 1.58 Å, 1 Li at 1.99 Å and 2 Fe at 2.12 Å", "O2": "1 P at 1.55 Å, 2 Fe at 2.15 Å and 1 Li at 2.33 Å", "O3": "1 P at 1.53 Å, 2 Li at 2.09 and 2.32 Å and 1 Fe at 2.21 Å"}, "shortest_distances_of_other_pairs_Å": {"Fe–Fe": 3.08, "Li–Fe": 3.3, "Li–Li": 3.96}, "lowest_mixture_of_other_formulas": [{"formula": "Fe3(PO4)2", "space_group": "P2_1/c", "share_of_atoms": 0.619, "formation_energy_eV_per_atom": -2.156, "structure_is_from": "the Materials Project"}, {"formula": "Li3PO4", "space_group": "Pmn2_1", "share_of_atoms": 0.381, "formation_energy_eV_per_atom": -2.662, "structure_is_from": "the Materials Project"}], "energy_above_that_mixture_meV_per_atom": 50}, "measured": ["Measured: density 3.6 g/cm³ (olivine, theoretical (X-ray) density).", "Measured: density 3.62 g/cm³ (triphylite, olivine type, orthorhombic).", "Measured: formation enthalpy -1616 kJ/mol (high-temperature drop calorimetry).", "Measured: formation enthalpy -1616 kJ/mol, or -2.393 eV/atom (high-temperature drop calorimetry).", "Measured: saturation moment per atom 0.6286 μB (orthorhombic olivine, single crystal, in a saturating field, 5 K, pulsed-field magnetization).", "Measured: volume 10.40 Å³/atom (293 K, diffraction).", "Measured: volume 10.41 Å³/atom (293 K, diffraction).", "Measured: volume 10.39 Å³/atom (293 K, diffraction)."], "structure": {"cell": {"a": 10.16, "b": 6.158, "c": 4.757}, "sites": [["Li", "4c", 0.2127, 0.25, 0.493], ["Fe", "4a", 0, 0, 0], ["P", "4c", 0.4021, 0.25, 0.9228], ["O", "4c", 0.0449, 0.25, 0.71], ["O", "4c", 0.4111, 0.25, 0.2483], ["O", "8d", 0.1625, 0.5447, 0.3045]], "relaxed_in": "r²SCAN+U (U = 2.5 eV on Fe)", "before_relaxation": {"source": "a calculated one from the Materials Project", "space_group": "Pnma", "cell": {"a": 10.414, "b": 6.244, "c": 4.799}, "sites": [["Li", "4c", 0.2129, 0.25, 0.495], ["Fe", "4a", 0, 0, 0], ["P", "4c", 0.404, 0.25, 0.9204], ["O", "4c", 0.0447, 0.25, 0.712], ["O", "4c", 0.4123, 0.25, 0.246], ["O", "8d", 0.1601, 0.5457, 0.3021]]}}, "notes_on_the_results": {"notes": ["Through its 6 O, Li shares edges with 2 Fe and 1 P, and corners with 4 Li (Li–O–Li 128°), 4 Fe and 4 P. Through its 6 O, Fe shares edges with 2 Li, 2 Fe and 2 P, and corners with 4 Li and 2 P. Through its 4 O, P shares edges with 1 Li and 2 Fe, and corners with 4 Li and 2 Fe.", "The crystal lies 65 meV per atom above another structure of this formula, a measured one (COD 4001845) in space group Pnma too but with its atoms arranged differently. That structure has a formation energy of −2.363 eV per atom and 10.4 Å³ per atom, and is listed with 28 atoms in its primitive cell. On its own mesh of k-points, that structure's gap is 3.4 eV in r²SCAN+U (a full calculation may find another magnetic order, and a gap that differs by about 1 eV).", "In rougher runs, whose k-points may differ, another magnetic order lies only 1.6 meV per Fe above the one that is given, and has a gap in r²SCAN+U that is about 0.5 eV narrower.", "Occupations of the d shells' natural orbitals, out of 1 for each spin, with U = 2.5 eV on Fe: Fe, majority 1.00 × 3, 0.99 × 2 and minority 0.98, 0.11, 0.09, 0.03, 0.02.", "The electrons with a U may settle in several states, and this is the lowest that a search found in this cell.", "The band gap is direct, at the zone-boundary point k = (0, 0.5, 0). The valence bands are as high at Γ, to within 0.01 eV. Here k is in the reciprocal axes of the conventional cell."]}, "run_times": {"relaxation_and_ground_state": ["The learned potential PET-OMat, first guess at the structure, which DFT may not use (28 atoms): 9 s on 4 vCPUs (Intel Xeon).", "r²SCAN+U single point, 8 runs (28 atoms): from 12 s (36 k-points, light settings) to 36 s (36 k-points, spin-polarised) on 4 vCPUs (AMD EPYC), summing to 3.2 min.", "r²SCAN+U single point, 17 runs (spin-polarised): from 8 s (28 atoms, 36 k-points, light settings) to 42 s (28 atoms, 120 k-points) on 16 vCPUs (AMD EPYC), summing to 5.8 min.", "r²SCAN+U search for the lowest filling of the orbitals, 2 runs (28 atoms, 12 k-points, spin-polarised, light settings): 29 s to 2.1 min each on 4 vCPUs (AMD EPYC).", "r²SCAN+U relaxation, 2 runs (28 atoms, spin-polarised): 25 s (36 k-points, 7 steps) and 44 s (120 k-points, 5 steps) on 16 vCPUs (AMD EPYC).", "r²SCAN+U single point with band energies, 2 runs (28 atoms, 120 k-points, spin-polarised): 22 s (bands at 21 k-points) and 33 s (bands at 93 k-points) on 16 vCPUs (AMD EPYC).", "Together these used 2.5 vCPU-hours."]}}